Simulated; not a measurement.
{"formula": "KAlP", "space_group": "C2/m", "property": "effective masses", "method": {"name": "r²SCAN without spin–orbit coupling or phonons, as the bare bands' conductivity masses, averaged over each edge's carriers at 300 K", "program": "The DFT code and BoltzTraP2 26.3.1", "known_error": "In our tests against HSE06 with spin–orbit coupling, r²SCAN's mean masses were 8% off for the electrons of 12 semiconductors and 13% off for the holes of nine, which were mostly too light."}, "notes": ["A carrier's mass is the harmonic mean over directions.", "The distance to the next band is the least at one k-point, among the states within 0.1 eV of the edge.", "Coordinates of k are in the reciprocal axes of the conventional cell."], "structure": {"cell": {"a": 10.508, "b": 3.911, "c": 8.041, "beta": 119.48}, "sites": [["K", "4i", 0.0685, 0, 0.3628], ["Al", "4i", 0.3511, 0, 0.9562], ["P", "4i", 0.2909, 0, 0.2161]], "relaxed_in": "r²SCAN", "starting_structure": "a calculated one from the Alexandria database"}, "values": {"electron_mass_mₑ": 0.53, "electron_masses_by_direction_mₑ": {"along b": 0.38, "at 5° from a": 0.39, "at 5° from the normal to the ab plane": 2.7}, "electron_density_of_states_mass_mₑ": 0.96, "effective_density_of_conduction_states_at_300_K_per_cm3": 2.4e+19, "conduction_bottom_at": "near k = (0.02, 0, 0.13)", "distance_to_the_next_conduction_band_eV": 0.97, "hole_mass_mₑ": 0.52, "hole_masses_by_direction_mₑ": {"at 11° from a": 0.24, "along b": 1.1, "at 11° from the normal to the ab plane": 1.3}, "hole_density_of_states_mass_mₑ": 1.0, "effective_density_of_valence_states_at_300_K_per_cm3": 2.7e+19, "valence_top_at": "near k = (1, 0.12, −0.5)", "distance_to_the_next_valence_band_eV": 1.16}, "ground_state": {"method": "r²SCAN", "program": "dft", "energy_above_hull_meV_per_atom": 38, "magnetic_order": "none"}, "notes_on_the_results": {"notes": ["The remaining notes are on the crystal's structure and ground state.", "At its size, the gap in r²SCAN is typically 20 to 40% too narrow, by our tests, and can be under half the real one."]}, "run_times": {"this_property": ["r²SCAN single point with band energies, 2 runs (6 atoms, 180 k-points): 6 s (bands at 2 k-points) and 11 s (bands at 124 k-points) on 4 vCPUs (Intel Xeon).", "r²SCAN single point with band energies, 4 runs (6 atoms, 180 k-points): from 5 s (bands at 320 k-points) to 10 s (bands at 286 k-points) on 16 vCPUs (Intel Xeon), summing to 27 s.", "BoltzTraP2, band interpolation and Boltzmann transport (6 atoms, 2 bands, 623 irreducible k-points): 9 s on 4 vCPUs (AMD EPYC).", "Together these used 8.9 vCPU-minutes."]}}